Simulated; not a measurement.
{"film": "NbSi2", "face": "NbSi₂(10-12)", "precursor": "NbF5", "co_reactants": ["Si2Cl6", "H2"], "about": "A calculated cycle of thermal atomic layer deposition (ALD), in growth on one face of the film itself, so it says nothing of nucleation on another material. Its values are calculated, and use a measurement only where they say so. The precursor and the process may never have been tried, and volatility wasn't calculated. * marks an adsorbed species, (g) a gas and (s) a solid. Formulas show which atoms are joined, and no multiple bonds.", "caveat": "In rev-vdW-DF2's tests of this slab with Cl, CO and an adatom, a finer k-mesh than the energies' moved an energy of adsorption by up to 0.006 eV (0.5%), a wider cell (where the site was the same) by 0.01 eV (1.0%), and more held layers by 0.03 eV (2.5%), where the percentages are of those energies' mean size.", "series": ["Thermal ALD on NbSi₂(10-12) with Si2Cl6 and then H2, in which the metal's precursor changes", "Thermal ALD on NbSi₂(10-12) from NbF5, in which the co-reactant changes", "Thermal ALD from NbF5 and Si2Cl6 and then H2, in which the film or its face changes"], "conditions": "NbF5 at 10 Pa for 2 s, then Si2Cl6 at 100 Pa for 10 s, then H2 at 100 Pa for 10 s, each followed by 5 s in vacuum. Single NbF5 units are in equilibrium with larger molecules, which are taken to land as such units with no barrier.", "method": {"slab": "The slab was cut from the crystal at rev-vdW-DF2's lattice (a = 4.810, c = 6.607 Å), and is 7.6 Å thick, with its lowest 52% of atoms held and Si outermost. In rev-vdW-DF2 it had the lowest surface energy, by only 1 to 3%, of 24 endings of 6 low-index faces that aren't polar, each in its smallest cell, at chemical potentials midway between those of the film's equilibria with its two neighbouring solids.", "dft": "Plane-wave PAW DFT in our DFT code. Each adsorbed fragment and each step was calculated alone on a slab about 11 to 14 Å wide. Learned potentials proposed poses and paths, and rev-vdW-DF2 gave the structures and the adsorbates' harmonic vibrations. r²SCAN+rVV10, optB88-vdW and RPBE are single points on those. optB88-vdW is close kin to rev-vdW-DF2, so their agreement shows little. RPBE has no dispersion, and can leave a molecule unbound on those structures, which acts as a false barrier to its landing, so its kinetics means little for bulky precursors.", "network": "The steps were listed by rule: the loss of each ligand, the scissions of small fragments, chosen transfers of H and of ligands, and the ways to volatile products. A step outside that list may be faster. A metal complex or silane that any of our cycles doses is taken only in the pose in which it lands, even where a step makes it on the face. Some have a form that is lower by 0.2 to about 2 eV, so such a step can be far too slow.", "rates": "Harmonic transition-state theory, on the adsorbates' own modes less a saddle's lowest, with those under 50 cm⁻¹ raised to that, and ideal gases with their full entropy. There's no tunnelling, and equivalent paths count once. Diffusion and a molecule's landing in its adsorbed state are assumed to have no barrier. An atom joins or leaves a solid, with no barrier, as a bare adatom. On a flat face a lone one usually lies well above the solid, so the last ligand may leave more easily at a real step or island. A metal atom can also do so with one of the face's O, as at a kink, and in a further run with one halogen. Either can give etching, which may or may not be real. Where DFT's layers of a compound film's own elements, or of Al or Zn, gather into islands, atoms also pass straight between those and the solids, which can speed etching as well as growth, though a step's values are a lone adatom's. Other atoms first have to leave theirs.", "simulation": "Our own mean-field rate equations, with 15 sites a nm² and nothing fitted to measurements, ran from the clean face for up to 100 cycles. Residues can go on building up for thousands, so even a growth that isn't marked as still changing may later fall, or stop. By-products never return, one with a metal, Si or B but no C or H leaves no faster than its vapour pressure in that functional allows (where it isn't also a reactant, and the calculated solids and 100 Pa of O2 can make it up; RPBE's is often many powers of ten above the others', and can give false etching), and the face keeps its structure. In a cycle, residues stay on top and block the face, and a solid that their chemical potentials favour is only noted. The precursor was also run by itself, on the steps that all its cycles on this face share, and once more with its metal's carbides, nitrides, oxides and phosphides free to grow and one atomic layer of the film within reach. Any carbon of its own can also become graphite, with no barrier, in a third such run, and in no other. In those three its own O, and its N except on a nitride, are crowded as its other fragments are. No other solid has a surface of its own, so the model can miss the growth of an oxide that ends a real window. The cycles ended sooner only where they repeated exactly, or were very slow to integrate. Any others are marked as still changing if their deposit varied by over 5% plus 0.005 atoms a nm² in the last 30, unless they swing. A swing's mean can depend on the time steps. The metal and each calculated compound of the film's two elements can grow, with no barrier to nucleation or to mixing, though a bare metal atom reaches a compound only through its pure solid, and one atomic layer of the earlier film can react in each cycle, or in the whole of a reactant's run by itself. Many windows rest on that depth. Si or B that nothing takes up stays adsorbed, so its dose limits itself by assumption. Bare foreign adatoms that are under 1e-20 a site name no solid, unless the face also holds islands of them, or bare carbon chains.", "crowding": "A fragment's binding weakens as in DFT's layers of it, or of one with the same two or more atoms other than H, and steeply beyond the densest, which a small cell can make too sharp for a large ligand. Any other, and NH3, is raised by the layer's spreading pressure times its van der Waals footprint, and if it's volatile by at most its binding. Any attraction in DFT's layers is left out, unless single atoms gather into islands. A gas with a calculated vapour pressure counts as volatile above 1e-4 Pa, a sharp switch that can itself start or stop the growth. Only this cycle's own layers lend their curves, so another cycle on this face may crowd the same fragment differently. A molecule that may lie on top of the layer takes almost no room, so one that evaporates slowly can pile up past a layer. A metal complex's saddle is raised as its reactants are, and any other by the mean of its two sides. There are no hydrogen bonds between unlike species, so NH3 and H2O are hindered too much. In 5678 of our rev-vdW-DF2 calculations of a fragment or a saddle in a layer of another, made after this rule was chosen, the mean rise was 0.52 eV, and 0.80 eV by this rule, whose mean error was 0.50 eV (77% of the rises' mean size). 40% of those layers were of O, CO, Cl or F, and 75% on pure metals. A full layer can jam, since a step's products need their whole size in it, which can give a false lack of growth. Growth can be very sensitive to those sizes: making one residue 7% smaller cut one cycle's a hundredfold, and giving fragments that differ only in H their own sizes, in place of one, moved some onsets by over 200 K, in several functionals alike. The model also assumes that H crowds only H, that bare metal atoms crowd only each other, that a co-reactant's own O, N, halogen, Si, B, Al or Zn species crowd only each other (but for O beside a halide or oxide precursor), and that all the rest crowd each other. In DFT's layers those groups do crowd each other. The assumption stands in for a real layer's defects and for reactions on top of it, so the groups' amounts can add up to more than a real face holds. One further run has a single group."}, "checks_against_measurements": ["This model missed our pass mark against published processes (70% of each outcome right, and temperatures within 50 K, better than guessing their median and 75% in order). So did an earlier version, whose cases guided its changes. It ran at its own doses, on flat faces, and is fitted to no case, but wasn't built blind to any. Growth counted, self-limited or not, at any temperature that the paper tried, unless one foreign solid stayed favoured. The figures are rev-vdW-DF2's. Its new cases are too few for a pass. Of 6 processes that grew the metal, it grew it in 3, but all of those are just old cases with one more dose. In 6 that grew an oxide or a nitride, it grew no metal, but nothing else either. For 7 precursors, its temperatures of decomposition were a mean 219 K from the published ones (42% of the absolute temperature; +162 K with its sign), or 120 K (23%; +40 K) if their carbon can become graphite, against 85 K for guessing their median. Many of the published ones are only upper bounds, and one is disputed. On the old cases, which are no test of the changes, it grew the metal in 19 of the 24 that did (RPBE in 4, and rev-vdW-DF2 in 2 if every adsorbate crowds every other), and wrongly in 3 of the 11 that didn't. It was off by 78 K (16%; +58 K) in 18 lowest reported temperatures of growth, against 47 K for guessing, and by 267 K (50%; +255 K) in 8 of decomposition, or 126 K (24%; +37 K) with graphite, against 86 K. Temperatures outside 50 to 650 °C count as those ends, and without graphite 9 of the 15 precursors didn't decompose below 650 °C. Most of the processes that grew the metal burn the ligands of Ru, Rh or Ir, and none confirms the model's growth from a chloride, or of a silicide or an aluminide.", "Against the tabulated enthalpies of 26 whole reactions of 12 precursors (halides, carbonyls and RuO₄), for each molecule of precursor, the mean absolute error was 1.57 eV (47% of the mean size) in rev-vdW-DF2, 1.59 (47%) in r²SCAN+rVV10, 1.94 (57%) in optB88-vdW and 1.76 (52%) in RPBE. Every one was too far uphill in every method, so the methods' spread doesn't show this error. VASP repeated three of them in all but RPBE, and was a further 0.05 to 0.36 eV uphill (2% to 13% of the error). In rev-vdW-DF2, 93 differences between them of over 0.3 eV (5.1 on average) were 15% off, and 95% had the right sign. So rev-vdW-DF2 missed our pass mark (0.5 eV and 15%). For 3 that burn two precursors' ligands, the mean absolute error was 5.53 eV (8.9% of the mean size) in rev-vdW-DF2, 4.46 (7.1%) in r²SCAN+rVV10, 5.67 (9.1%) in optB88-vdW and 4.88 (7.8%) in RPBE. So rev-vdW-DF2 missed our pass mark (the same).", "Against 15 barriers of small molecules on Ru, Rh, Ir and NiAl, derived from measurements (three are those of functionals that match molecular beams, one of them RPBE), the mean absolute error was 0.41 eV (46% of the mean size) in rev-vdW-DF2, 0.50 (55%) in r²SCAN+rVV10, 0.35 (39%) in optB88-vdW and 0.16 (18%) in RPBE. On average rev-vdW-DF2 put the 7 from the gas 0.56 eV (77%) too low, the 5 splittings on the surface 0.29 eV (31%) too low and the 3 recombinations 0.28 eV (22%) too high. In rev-vdW-DF2, 29 differences between them of over 0.2 eV (0.87 on average) were 58% off, and 86% had the right sign. So rev-vdW-DF2 missed our pass mark (0.2 eV and 25%, with differences under 50% off and 85% right in sign). RPBE met it. Trends between faces are barely tested. No measured case had a halogen, a precursor or a large ligand, or was on Mo or a silicide.", "Against 9 binding energies of H, O and small molecules on Ru, Rh and Ir, derived from measurements, the mean absolute error was 0.33 eV (29% of the mean size) in rev-vdW-DF2, 0.49 (43%) in r²SCAN+rVV10, 0.33 (29%) in optB88-vdW and 0.29 (25%) in RPBE. In rev-vdW-DF2, all of them were too strong. RPBE's error is mostly that of NH₃ and two alkanes, which it binds too weakly or not at all. In rev-vdW-DF2, 7 differences between them of over 0.2 eV (0.61 on average) were 25% off, and 100% had the right sign. So rev-vdW-DF2 missed our pass mark (0.2 eV and 25%, with differences under 50% off and 85% right in sign). Trends between faces are barely tested. No measured case had a halogen, a precursor or a large ligand, or was on Mo or a compound."], "this_network": {"fragments": 52, "steps": {"with a saddle": 67, "with no saddle on their lowest proposed path": 2, "with an estimated top": 3, "dropped, since a fragment of theirs falls apart by itself": 2}, "layers": 9}, "how_steps_are_given": "Each functional's list is the reaction energy and the barrier (electronic, in eV), and log10 of the rate constant per second at 200, 300 and 400 °C. All are for the bare face, and count from reactants that lie apart, so crowding changes them. A rate is the constant times each reactant's coverage, and a landing's is for one site at its dose's pressure. The bonds and the prefactor are rev-vdW-DF2's, and the prefactor goes with the electronic barrier at 300 °C. The lists of fastest steps rank only scissions, chosen transfers and desorption, and not additions or most other reverse steps, which may be faster.", "cycle": {"simulation": "rev-vdW-DF2's at 400 °C", "outcome": "no growth of NbSi2", "route": "A closed route for one unit of film, which doesn't run at any useful rate. It's pieced together from the commonest steps in any of that simulation's cycles, with a preference for taking up a co-reactant and for ordinary by-products.", "net": {"reaction": "NbF5(g) + Si2Cl6(g) + 11/2 H2(g) → NbSi2(s) + 6 HCl(g) + 5 HF(g)", "electronic energy, and free energy at 200, 300 and 400 °C with each gas at 1 bar, in eV": {"rev-vdW-DF2": [7.42, 5.24, 4.73, 4.22], "r²SCAN+rVV10": [7.86, 5.68, 5.17, 4.67], "optB88-vdW": [8.38, 6.2, 5.69, 5.19], "RPBE": [7.06, 4.88, 4.37, 3.86]}, "agreement": "The functionals agree on the sign at 300 °C, where they differ by up to 1.32 eV, or 26% of its mean size.", "by_other_methods": {"about": "Enthalpy at 298 K, partly from measurement. The gases and the solid's free atoms are in each method, in Gaussians, with rev-vdW-DF2's vibrations. The atoms condense by their elements' measured enthalpies of sublimation (CRC Handbook, 2000), and a compound forms from its elements in rev-vdW-DF2. It has no spin–orbit coupling, whose lowering of a heavy atom would put deposition further downhill. No rate or simulation uses it. Against the tabulated enthalpies of 12 reductions of gaseous halides and oxides by H₂, the mean absolute error was 0.46 eV (20% of the mean size) in ωB97M-V, 0.55 (23%) in ωB97M(2) and 0.35 (15%) in CCSD(T). So ωB97M-V missed our pass mark (0.5 eV and 15%). On the 26 reactions by which the slabs' methods were checked, the mean absolute error was 0.72 eV (21% of the mean size) in ωB97M-V, 0.85 (25%) in ωB97M(2) and 0.32 (9.4%) in CCSD(T). On the 3 that burn ligands, the mean absolute error was 1.68 eV (2.7% of the mean size) in ωB97M-V, 1.68 (2.7%) in ωB97M(2) and 0.32 (2.1%) in CCSD(T) (on the 1 that gave a value). No scored case had Rh or Ir.", "enthalpy_at_25_°C_eV": {"CCSD(T)": 6.05, "ωB97M-V": 6.55, "ωB97M(2)": 6.55}}}, "doses": [{"dose": "NbF5", "sum": "8/7 Nb5Si3(s) + NbF5(g) → 12/7 NbSi2(s) + 5 NbF*", "steps": [{"step": "NbF5(g) → NbF5*", "rev-vdW-DF2": [-0.71, 0.0, 3.8, 3.7, 3.7], "r²SCAN+rVV10": [-1.01, 0.0, 3.8, 3.7, 3.7], "optB88-vdW": [-0.78, 0.0, 3.8, 3.7, 3.7], "RPBE": [0.67, 0.67, -8.5, -7.1, -6.0]}, {"step": "NbF5* → NbF4* + F*", "rev-vdW-DF2": [-0.71, 0.01, 12.5, 12.6, 12.6], "r²SCAN+rVV10": [-0.67, 0.03, 12.4, 12.5, 12.5], "optB88-vdW": [-0.71, 0.01, 12.5, 12.5, 12.6], "RPBE": [-1.14, 0.0, 13.0, 13.0, 12.9], "bonds_at_the_saddle": "Nb–F 2.71 Å", "log10_prefactor": 12.7}, {"step": "NbF4* → NbF3* + F*", "rev-vdW-DF2": [-0.24, 0.47, 7.4, 8.2, 8.8], "r²SCAN+rVV10": [-0.5, 0.18, 10.5, 10.8, 11.0], "optB88-vdW": [-0.2, 0.45, 7.6, 8.4, 9.0], "RPBE": [0.03, 0.63, 5.6, 6.8, 7.6], "bonds_at_the_saddle": "Nb–F 3.55 Å", "log10_prefactor": 12.4}, {"step": "NbF3* → NbF2* + F*", "note": "Its lowest proposed path had no saddle. Any further barrier is the height of a pose on that path over the lowest one.", "rev-vdW-DF2": [-0.15, 0.08, 11.8, 11.9, 12.0], "r²SCAN+rVV10": [-0.22, 0.22, 10.3, 10.7, 11.0], "optB88-vdW": [-0.13, 0.12, 11.3, 11.6, 11.7], "RPBE": [-0.2, 0.01, 12.6, 12.6, 12.6], "log10_prefactor": 12.6}, {"step": "NbF2* → NbF* + F*", "rev-vdW-DF2": [-0.36, 0.47, 7.7, 8.6, 9.2], "r²SCAN+rVV10": [-0.28, 0.69, 5.4, 6.7, 7.6], "optB88-vdW": [-0.29, 0.52, 7.2, 8.2, 8.9], "RPBE": [-0.41, 0.39, 8.6, 9.3, 9.8], "bonds_at_the_saddle": "Nb–F 3.17 Å", "log10_prefactor": 12.8}, {"step": "1/3 Nb5Si3(s) → 5/3 Nb(s) + Si*", "times": "12/5", "reaction_energy_eV": {"rev-vdW-DF2": 1.65, "r²SCAN+rVV10": 1.94, "optB88-vdW": 1.52, "RPBE": 1.67}}, {"step": "1/7 Nb5Si3(s) + Si* → 5/7 NbSi2(s)", "times": "12/5", "reaction_energy_eV": {"rev-vdW-DF2": -0.27, "r²SCAN+rVV10": -0.28, "optB88-vdW": -0.15, "RPBE": -0.23}}, {"step": "Nb(s) → Nb*", "times": "4", "reaction_energy_eV": {"rev-vdW-DF2": 0.3, "r²SCAN+rVV10": -0.05, "optB88-vdW": 0.34, "RPBE": 0.16}}, {"step": "Nb* + F* → NbF*", "times": "4", "rev-vdW-DF2": [-0.86, 0.0, 13.0, 13.1, 13.1], "r²SCAN+rVV10": [-0.6, 0.24, 10.3, 10.8, 11.1], "optB88-vdW": [-0.85, 0.0, 13.0, 13.1, 13.1], "RPBE": [-1.08, 0.0, 13.0, 13.1, 13.1], "bonds_at_the_saddle": "Nb–F 2.82 Å", "log10_prefactor": 13.1}]}, {"dose": "Si2Cl6", "sum": "2/7 Nb5Si3(s) + Si2Cl6(g) → 10/7 NbSi2(s) + 6 Cl*", "steps": [{"step": "Si2Cl6(g) → Si2Cl6*", "rev-vdW-DF2": [-0.52, 0.0, 4.7, 4.7, 4.4], "r²SCAN+rVV10": [-0.54, 0.0, 4.7, 4.7, 4.5], "optB88-vdW": [-0.67, 0.0, 4.7, 4.7, 4.6], "RPBE": [0.43, 0.43, -4.6, -3.6, -2.8]}, {"step": "Si2Cl6* → 2 SiCl3*", "note": "Its top isn't a converged saddle, but is held where a learned potential's was.", "rev-vdW-DF2": [-1.34, 0.3, 8.9, 9.5, 9.8], "r²SCAN+rVV10": [-1.13, 0.32, 8.7, 9.3, 9.7], "optB88-vdW": [-1.14, 0.35, 8.4, 9.0, 9.5], "RPBE": [-0.58, 0.64, 5.3, 6.5, 7.3], "log10_prefactor": 12.1}, {"step": "SiCl3* → SiCl2* + Cl*", "times": "2", "rev-vdW-DF2": [-0.39, 0.12, 11.2, 11.4, 11.6], "r²SCAN+rVV10": [-0.5, 0.15, 10.9, 11.1, 11.3], "optB88-vdW": [-0.38, 0.15, 10.9, 11.1, 11.3], "RPBE": [-0.44, 0.2, 10.4, 10.8, 11.0], "bonds_at_the_saddle": "Cl–Si 2.42 Å", "log10_prefactor": 12.5}, {"step": "SiCl2* → SiCl* + Cl*", "times": "2", "rev-vdW-DF2": [-0.88, 0.21, 10.2, 10.6, 10.9], "r²SCAN+rVV10": [-0.96, 0.3, 9.2, 9.8, 10.2], "optB88-vdW": [-0.76, 0.31, 9.1, 9.7, 10.1], "RPBE": [-0.69, 0.27, 9.6, 10.1, 10.4], "bonds_at_the_saddle": "Si–Cl 2.34 Å", "log10_prefactor": 12.4}, {"step": "SiCl* → Cl* + Si*", "times": "2", "rev-vdW-DF2": [-0.1, 0.69, 5.3, 6.6, 7.5], "r²SCAN+rVV10": [-0.1, 0.89, 3.1, 4.8, 5.9], "optB88-vdW": [-0.16, 0.71, 5.1, 6.4, 7.3], "RPBE": [0.0, 0.83, 3.8, 5.3, 6.4], "bonds_at_the_saddle": "Si–Cl 2.62 Å", "log10_prefactor": 12.6}, {"step": "1/7 Nb5Si3(s) + Si* → 5/7 NbSi2(s)", "times": "2", "values": "as above"}]}, {"dose": "H2", "sum": "15/7 NbSi2(s) + 5 NbF* + 11/2 H2(g) + 6 Cl* → 10/7 Nb5Si3(s) + 6 HCl(g) + 5 HF(g)", "steps": [{"step": "H2(g) → H2*", "times": "11/2", "rev-vdW-DF2": [-0.23, 0.0, 5.5, 5.3, 5.2], "r²SCAN+rVV10": [-0.3, 0.0, 5.8, 5.7, 5.7], "optB88-vdW": [-0.16, 0.0, 4.9, 4.8, 4.7], "RPBE": [-0.02, 0.0, 3.3, 3.5, 3.6]}, {"step": "NbF* → Nb* + F*", "times": "5", "rev-vdW-DF2": [0.86, 0.86, 3.1, 4.8, 6.0], "r²SCAN+rVV10": [0.6, 0.85, 3.2, 4.7, 5.8], "optB88-vdW": [0.85, 0.85, 3.2, 4.9, 6.0], "RPBE": [1.08, 1.08, 0.8, 2.9, 4.4], "bonds_at_the_saddle": "Nb–F 2.82 Å", "log10_prefactor": 12.4}, {"step": "H2* → 2 H*", "times": "11/2", "note": "Its top is the highest of several saddles.", "rev-vdW-DF2": [-0.68, 0.67, 6.6, 7.8, 8.7], "r²SCAN+rVV10": [-0.78, 0.73, 6.0, 7.3, 8.3], "optB88-vdW": [-0.68, 0.63, 7.0, 8.2, 9.1], "RPBE": [-0.61, 0.65, 6.8, 8.0, 8.9], "bonds_at_the_saddle": "H–H 0.77 Å", "log10_prefactor": 13.7}, {"step": "Cl* + H* → HCl*", "times": "6", "rev-vdW-DF2": [1.67, 1.72, -4.6, -1.4, 0.9], "r²SCAN+rVV10": [1.86, 1.88, -6.3, -2.8, -0.3], "optB88-vdW": [1.62, 1.7, -4.4, -1.2, 1.0], "RPBE": [1.36, 1.48, -2.0, 0.8, 2.7], "bonds_at_the_saddle": "Cl–H 1.36 Å", "log10_prefactor": 13.7}, {"step": "HCl* → HCl(g)", "times": "6", "rev-vdW-DF2": [0.23, 0.23, 11.8, 12.1, 12.3], "r²SCAN+rVV10": [0.23, 0.23, 11.9, 12.1, 12.3], "optB88-vdW": [0.27, 0.27, 11.4, 11.8, 12.0], "RPBE": [-0.02, 0.0, 13.0, 13.1, 13.1], "log10_prefactor": 14.1}, {"step": "F* + H* → HF*", "times": "5", "rev-vdW-DF2": [1.5, 1.66, -3.6, -0.6, 1.5], "r²SCAN+rVV10": [1.71, 1.87, -5.9, -2.5, -0.1], "optB88-vdW": [1.53, 1.68, -3.9, -0.8, 1.3], "RPBE": [1.21, 1.55, -2.5, 0.3, 2.3], "bonds_at_the_saddle": "F–H 1.22 Å", "log10_prefactor": 14.0}, {"step": "HF* → HF(g)", "times": "5", "rev-vdW-DF2": [0.21, 0.21, 11.9, 12.2, 12.4], "r²SCAN+rVV10": [0.24, 0.24, 11.6, 11.9, 12.1], "optB88-vdW": [0.23, 0.23, 11.7, 12.0, 12.2], "RPBE": [0.06, 0.06, 13.0, 13.1, 13.1], "log10_prefactor": 14.1}, {"step": "Nb* → Nb(s)", "times": "5", "reaction_energy_eV": {"rev-vdW-DF2": -0.3, "r²SCAN+rVV10": 0.05, "optB88-vdW": -0.34, "RPBE": -0.16}}, {"step": "5/7 NbSi2(s) → 1/7 Nb5Si3(s) + Si*", "times": "3", "reaction_energy_eV": {"rev-vdW-DF2": 0.27, "r²SCAN+rVV10": 0.28, "optB88-vdW": 0.15, "RPBE": 0.23}}, {"step": "5/3 Nb(s) + Si* → 1/3 Nb5Si3(s)", "times": "3", "reaction_energy_eV": {"rev-vdW-DF2": -1.65, "r²SCAN+rVV10": -1.94, "optB88-vdW": -1.52, "RPBE": -1.67}}]}]}, "competing_reactions": {"fastest_steps_of_each_reactant_and_ligand": {"NbF5*": [{"step": "NbF5* → NbF4* + F*", "values": "as above"}, {"step": "NbF5* → NbF5(g)", "rev-vdW-DF2": [0.71, 0.71, 10.6, 11.8, 12.6], "r²SCAN+rVV10": [1.01, 1.01, 7.4, 9.1, 10.3], "optB88-vdW": [0.78, 0.78, 9.9, 11.1, 12.0], "RPBE": [-0.67, 0.0, 13.0, 13.1, 13.1], "log10_prefactor": 18.0}, {"step": "NbF5* + SiCl3* → NbF4* + SiCl3F*", "note": "In DFT further bonds parted beyond its top.", "rev-vdW-DF2": [-0.17, 0.6, 6.7, 7.8, 8.6], "r²SCAN+rVV10": [-0.23, 0.61, 6.5, 7.7, 8.5], "optB88-vdW": [-0.27, 0.43, 8.4, 9.3, 9.8], "RPBE": [-1.11, 0.23, 10.6, 11.1, 11.4], "bonds_at_the_saddle": "Nb–F 2.06 Å, F–Si 2.06 Å", "log10_prefactor": 13.1}], "Si2Cl6*": [{"step": "Si2Cl6* → Si2Cl6(g)", "rev-vdW-DF2": [0.52, 0.52, 12.1, 12.9, 13.1], "r²SCAN+rVV10": [0.54, 0.54, 11.9, 12.7, 13.1], "optB88-vdW": [0.67, 0.67, 10.5, 11.6, 12.3], "RPBE": [-0.43, 0.0, 13.0, 13.1, 13.1], "log10_prefactor": 17.5}, {"step": "Si2Cl6* → SiCl2SiCl3* + Cl*", "rev-vdW-DF2": [-1.35, 0.29, 9.2, 9.7, 10.1], "r²SCAN+rVV10": [-1.31, 0.4, 7.9, 8.7, 9.2], "optB88-vdW": [-1.23, 0.33, 8.7, 9.3, 9.7], "RPBE": [-0.79, 0.71, 4.7, 6.0, 6.9], "bonds_at_the_saddle": "Si–Cl 2.21 Å", "log10_prefactor": 12.2}, {"step": "Si2Cl6* → 2 SiCl3*", "values": "as above"}], "H2*": [{"step": "H2* → H2(g)", "rev-vdW-DF2": [0.23, 0.23, 13.0, 13.1, 13.1], "r²SCAN+rVV10": [0.3, 0.3, 12.4, 12.8, 13.1], "optB88-vdW": [0.16, 0.16, 13.0, 13.1, 13.1], "RPBE": [0.02, 0.02, 13.0, 13.1, 13.1], "log10_prefactor": 15.1}, {"step": "H2* → 2 H*", "values": "as above"}, {"step": "H2* + F* → HF* + H*", "note": "Its top is the highest of several saddles.", "rev-vdW-DF2": [0.83, 1.19, 1.0, 3.1, 4.5], "r²SCAN+rVV10": [0.92, 1.36, -0.9, 1.6, 3.3], "optB88-vdW": [0.84, 1.21, 0.7, 2.9, 4.4], "RPBE": [0.6, 1.23, 0.6, 2.7, 4.3], "bonds_at_the_saddle": "H–H 1.07 Å, H–F 1.14 Å", "log10_prefactor": 13.5}]}, "the_precursor_alone": {"about": "One dose and purge of the precursor on the clean face at 400 °C, in rev-vdW-DF2's simulation.", "gases_given_off_less_taken_up_per_nm2": {"NbF5(g)": -7.3, "SiF4(g)": 6.3, "NbF4(g)": 1.7, "SiF2(g)": 0.047}, "left_on_each_nm2": {"NbF*": 4.5, "F*": 0.35}, "one_of_its_routes": "0.1786 NbSi2(s) + NbF5(g) → 0.03571 Nb5Si3(s) + NbF4(g) + 1/4 SiF4(g)", "steps": [{"step": "NbF5(g) → NbF5*", "values": "as above"}, {"step": "NbF5* → NbF4* + F*", "values": "as above"}, {"step": "NbF4* → NbF4(g)", "rev-vdW-DF2": [2.17, 2.17, -4.8, -0.9, 1.7], "r²SCAN+rVV10": [2.27, 2.27, -5.9, -1.9, 0.9], "optB88-vdW": [2.2, 2.2, -5.1, -1.2, 1.5], "RPBE": [1.26, 1.26, 4.9, 7.0, 8.5], "log10_prefactor": 18.1}, {"step": "5/7 NbSi2(s) → 1/7 Nb5Si3(s) + Si*", "times": "1/4", "values": "as above"}, {"step": "Si* + F* → SiF*", "times": "1/4", "rev-vdW-DF2": [-0.3, 0.96, 2.9, 4.7, 5.9], "r²SCAN+rVV10": [-0.28, 1.02, 2.3, 4.2, 5.5], "optB88-vdW": [-0.19, 1.04, 2.1, 4.0, 5.4], "RPBE": [-0.39, 1.03, 2.2, 4.1, 5.4], "bonds_at_the_saddle": "F–Si 2.00 Å", "log10_prefactor": 13.2}, {"step": "SiF* + F* → SiF2*", "times": "1/4", "rev-vdW-DF2": [0.26, 0.7, 5.3, 6.6, 7.6], "r²SCAN+rVV10": [0.33, 0.83, 3.9, 5.5, 6.6], "optB88-vdW": [0.16, 0.69, 5.5, 6.8, 7.7], "RPBE": [0.17, 0.77, 4.7, 6.1, 7.1], "bonds_at_the_saddle": "F–Si 1.93 Å", "log10_prefactor": 12.8}, {"step": "SiF2* + F* → SiF3*", "times": "1/4", "rev-vdW-DF2": [-0.26, 0.0, 12.9, 12.9, 12.8], "r²SCAN+rVV10": [-0.26, 0.0, 12.9, 12.8, 12.7], "optB88-vdW": [-0.29, 0.0, 12.9, 12.8, 12.8], "RPBE": [-0.35, 0.0, 13.0, 13.1, 13.1], "bonds_at_the_saddle": "Si–F 2.23 Å", "log10_prefactor": 12.9}, {"step": "SiF3* + F* → SiF4*", "times": "1/4", "rev-vdW-DF2": [0.31, 0.95, 2.0, 3.7, 5.0], "r²SCAN+rVV10": [0.27, 0.94, 2.1, 3.9, 5.1], "optB88-vdW": [0.26, 0.91, 2.4, 4.1, 5.3], "RPBE": [-0.02, 0.86, 3.0, 4.6, 5.7], "bonds_at_the_saddle": "Si–F 1.73 Å", "log10_prefactor": 12.1}, {"step": "SiF4* → SiF4(g)", "times": "1/4", "rev-vdW-DF2": [0.22, 0.22, 12.9, 13.1, 13.1], "r²SCAN+rVV10": [0.26, 0.26, 12.5, 12.8, 13.0], "optB88-vdW": [0.3, 0.3, 12.1, 12.5, 12.7], "RPBE": [-0.08, 0.0, 13.0, 13.1, 13.1], "log10_prefactor": 15.0}]}, "by_thermodynamics": {"about": "Each reactant's most favourable overall reaction by itself or with the film, whatever its rate, among the calculated solids and this network's gases, by rev-vdW-DF2's free energy at 300 °C.", "NbF5": {"reaction": "1.321 NbSi2(s) + NbF5(g) → 0.4643 Nb5Si3(s) + 5/4 SiF4(g)", "electronic energy, and free energy at 200, 300 and 400 °C with each gas at 1 bar, in eV": {"rev-vdW-DF2": [-1.81, -1.79, -1.79, -1.8], "r²SCAN+rVV10": [-2.28, -2.26, -2.26, -2.26], "optB88-vdW": [-1.94, -1.92, -1.92, -1.92], "RPBE": [-1.56, -1.54, -1.54, -1.54]}, "agreement": "The functionals agree on the sign at 300 °C, where they differ by up to 0.72 eV, or 38% of its mean size."}, "Si2Cl6": {"reaction": "Si2Cl6(g) → 1/2 Si(s) + 3/2 SiCl4(g)", "electronic energy, and free energy at 200, 300 and 400 °C with each gas at 1 bar, in eV": {"rev-vdW-DF2": [-0.11, -0.37, -0.41, -0.46], "r²SCAN+rVV10": [-0.16, -0.42, -0.46, -0.51], "optB88-vdW": [-0.07, -0.33, -0.38, -0.42], "RPBE": [-0.11, -0.38, -0.42, -0.47]}, "agreement": "The functionals agree on the sign at 300 °C, where they differ by up to 0.08 eV, or 19% of its mean size."}, "H2": "none"}, "decomposition_in_the_gas": {"method": "Single points in Gaussian bases in our DFT code, on PBE0-D3(BJ) structures, for the single steps that a search with the learned potential OrbMol-v2 found likeliest. Saddles have transition-state theory's rates, and bonds that break without one a ceiling, from rejoining at every collision. The rates are for 10 Pa of the vapour in 100 Pa of N2, and are forward ones alone, so less is lost where the products rejoin. Surfaces, chains and routes of several steps aren't counted, and can be far faster. Against 5 measured rates of silanes' and aluminium alkyls' eliminations at high pressure, the rates were off by a mean factor of 18.1 in ωB97M-V, 19.8 in PBE0-D3(BJ) and 86.0 in r²SCAN-D4. As free-energy barriers, in ωB97M-V, 8 differences between them of over 0.2 eV (0.68 on average) were 29% off, and 100% had the right sign. So ωB97M-V missed our pass mark (tenfold, with differences under 50% off and 85% right in sign). No transition metal's rate was checked, nor the slowing at low pressure. These rates aren't in the simulation.", "NbF5": {"fastest_at_400_°C": "NbF5 → NbF4 + F", "doubts": ["Some of these results are doubtful; see the notes after them."], "log10 of a ceiling on the calculated channels' forward rate per second at 200, 300 and 400 °C": {"ωB97M-V": [-38.3, -28.5, -21.6], "PBE0-D3(BJ)": [-37.7, -28.0, -21.2], "r²SCAN-D4": [-41.2, -30.9, -23.7], "ωB97M(2)": [-39.0, -29.1, -22.1], "CCSD(T)": [-38.6, -28.7, -21.8]}, "notes_on_the_results": {"doubts": ["The splitting of Nb2F10 or Nb3F15 isn't counted as decomposition. In ωB97M-V, 25.3% of the formula units in 10 Pa are single NbF5 at 100 °C, and 100% at 400 °C. The total lacks their reactions with each other, and the oligomers' own channels."]}}, "Si2Cl6": {"fastest_at_400_°C": "Si2Cl6 → SiCl4 + SiCl2", "log10 of the calculated channels' forward rate per second at 200, 300 and 400 °C": {"ωB97M-V": [-7.2, -3.5, -1.0], "PBE0-D3(BJ)": [-7.7, -3.9, -1.3], "r²SCAN-D4": [-7.7, -4.0, -1.3], "ωB97M(2)": [-8.3, -4.4, -1.7], "CCSD(T)": [-8.8, -4.8, -2.1]}}, "H2": {"fastest_at_400_°C": "H2 → 2 H", "log10 of a ceiling on the calculated channels' forward rate per second at 200, 300 and 400 °C": {"ωB97M-V": [-39.8, -31.6, -25.8], "PBE0-D3(BJ)": [-38.0, -30.1, -24.5], "r²SCAN-D4": [-39.4, -31.3, -25.6], "ωB97M(2)": [-39.8, -31.6, -25.8], "CCSD(T)": [-40.2, -31.9, -26.1]}}}}, "simulated_growth": {"about": "Simulated every 25 °C. Growth is the metal's atoms a nm² in the last cycle, and counts from 0.15. It's unlimited, as in chemical vapour deposition, if it's over 30 or if a dose of the precursor by itself still deposits over a quarter as much after 200 to 1,900 s of it, on the shared steps, which lack any traps or routes that this cycle's add. That deposit may then still be changing, by tenfold or more. What one reactant deposits otherwise is named at about that share, and etching is a net loss of the metal. Such rates assume an endless supply of gas. Self-limited growth needn't be saturated, since the cycle may clear the residues that stop a reactant by itself. A window is where growth is self-limited, the metal's share of the deposit is within 9 at.% of the film's, the precursor doesn't go on depositing with its residues, and no foreign solid is named. One is named only if it's favoured at the end of every dose (in unlimited growth, of the precursor's), among the elements and the incomplete set of compounds, nearly all binary, that were calculated. The face also has to hold over one atom a nm² of each of its foreign elements, even if only in whole ligands, so a solid may be favoured within a window too. Of several, the one that gains most for each of its atoms is named, though another may be more stable. All four functionals put every checked deposition from a halide, a carbonyl or RuO4 too far uphill, by about half of its enthalpy's mean size, so a lack of growth, or etching, may be false even where they agree.", "doubt": "Near or below the simulated amounts of F*, DFT's layers rebuild the face or react, so their saturation is unsure, and a real face may go on reacting.", "rev-vdW-DF2": {"outcomes": {"50 to 400 °C": "no growth of NbSi2", "425 to 600 °C": "etching", "625 to 650 °C": "etching; a dose converts or removes nearly all of the main solid within reach, so the amounts may depend on that assumed depth"}, "°C": [100, 150, 200, 250, 300, 350, 400], "Nb in a cycle": [0, 0, 0, 0, 0.018, 0.096, -0.03], "Si in a cycle": [0, 0, -0.0052, 0, 0.011, 0.058, -0.059], "Nb from the precursor alone": [-0.011, -0.01, -0.03, -0.033, -0.031, -0.061, "etches all within reach"], "at_400_°C_where_the_cycles_give_no_growth": {"left_on_each_nm2": {"NbCl*": 4.5, "NbF*": 3.7}}}, "r²SCAN+rVV10": {"outcomes": {"50 to 400 °C": "no growth of NbSi2", "425 to 475 °C": "etching", "500 to 650 °C": "etching; a dose converts or removes nearly all of the main solid within reach, so the amounts may depend on that assumed depth"}, "°C": [100, 150, 200, 250, 300, 350, 400], "Nb in a cycle": [0.0067, 0, 0, 0, -0.005, -0.025, -0.14], "Si in a cycle": [-0.011, -0.0052, 0, 0, -0.01, -0.05, -0.28], "Nb from the precursor alone": [0, -0.068, -0.03, -0.043, -0.099, "etches all within reach", "etches all within reach"], "still_changing_in_the_last_cycle": "150 °C", "at_400_°C_where_the_cycles_give_no_growth": {"left_on_each_nm2": {"NbCl*": 3.9, "NbF*": 3.0, "F*": 0.42, "Cl*": 0.32}}}, "optB88-vdW": {"outcomes": {"50 to 375 °C": "no growth of NbSi2", "400 to 475 °C": "etching", "500 to 650 °C": "etching; a dose converts or removes nearly all of the main solid within reach, so the amounts may depend on that assumed depth"}, "°C": [100, 150, 200, 250, 300, 350, 400], "Nb in a cycle": [0, 0, 0, 0, 0, -0.018, -0.21], "Si in a cycle": [0, 0, 0, 0, 0, -0.036, -0.43], "Nb from the precursor alone": [-0.0051, -0.05, -0.052, -0.032, -0.051, "etches all within reach", "etches all within reach"], "still_changing_in_the_last_cycle": "125 °C", "at_375_°C_where_the_cycles_give_no_growth": {"left_on_each_nm2": {"NbCl*": 4.7, "NbF*": 3.7, "F*": 0.093, "Cl*": 0.067}}}, "RPBE": {"outcomes": {"50 to 650 °C": "no growth of NbSi2"}, "°C": [100, 150, 200, 250, 300, 350, 400], "Nb in a cycle": [0, 0, 0, 0, 0, 0, 0], "Si in a cycle": [0, 0, 0, 0, 0, 0, 0], "Nb from the precursor alone": [0, 0, 0, 0, 0, 0, 0], "at_400_°C_where_the_cycles_give_no_growth": {"left_on_each_nm2": {"Si*": 2.0}, "most_limiting_step": "NbF4* → NbF3* + F*, in the dose and purge of NbF5. Its barrier on the bare face is 0.63 eV. Made ten times faster both ways, it raises the growth a few cycles later from 1.3e-06 to 6.1e-06, the most of 18 tried that pile up no residue. Over the last 20 of 200 more cycles the mean growth is 6.1e-06 with that haste, and 1.3e-06 without."}}, "rev-vdW-DF2, if every adsorbate crowds every other": {"50 to 400 °C": "no growth of NbSi2", "425 to 575 °C": "etching", "600 to 650 °C": "etching; a dose converts or removes nearly all of the main solid within reach, so the amounts may depend on that assumed depth"}, "rev-vdW-DF2, if a metal atom can join or leave the film with one halogen, as at a kink": {"50 to 400 °C": "no growth of NbSi2", "425 to 600 °C": "etching", "625 to 650 °C": "etching; a dose converts or removes nearly all of the main solid within reach, so the amounts may depend on that assumed depth"}}, "one_simulated_cycle": {"about": "Cycle 26 of rev-vdW-DF2's simulation at 400 °C, on each nm². Only the largest amounts are given.", "doses": [{"dose": "NbF5", "gases_given_off_less_taken_up": {"NbF5(g)": -1.6, "NbF4(g)": 1.6, "SiF4(g)": 0.11, "SiF2(g)": 0.014}, "left_after_its_purge": {"NbF*": 4.4, "NbCl*": 4.1, "F*": 0.55, "Cl*": 0.47}, "change_in_solids": {"Nb5Si3(s)": -0.035, "NbSi2(s)": -0.03}}, {"dose": "Si2Cl6", "gases_given_off_less_taken_up": {"Si2Cl6(g)": -0.077, "SiF2(g)": 0.054, "NbF5(g)": 0.05, "SiF4(g)": 0.019}, "left_after_its_purge": {"NbCl*": 4.2, "NbF*": 3.9, "F*": 0.55, "Cl*": 0.5, "NbCl3*": 0.076}, "change_in_solids": {"Nb5Si3(s)": 0.026}}, {"dose": "H2", "gases_given_off_less_taken_up": {"HF(g)": 0.76, "H2(g)": -0.61, "HCl(g)": 0.46, "SiHF3(g)": 0.013}, "left_after_its_purge": {"NbCl*": 4.5, "NbF*": 3.7}, "change_in_solids": {"Nb3Si2(s)": -0.021}}]}, "simulated_window_up_to_400_°C": {"rev-vdW-DF2": "none", "r²SCAN+rVV10": "none", "optB88-vdW": "none", "RPBE": "none", "agreement": "No functional has one.", "rev-vdW-DF2, if every adsorbate crowds every other": "none", "rev-vdW-DF2, if a metal atom can join or leave the film with one halogen, as at a kink": "none"}}